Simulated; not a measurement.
{"formula": "SbH4PO4F6", "space_group": "C2/c", "property": "electric field gradients and quadrupole couplings", "method": {"name": "r²SCAN+rVV10", "program": "dft", "known_error": "In our tests on 74 crystals, 83 quadrupole couplings of various elements lay typically 10% from the measured ones, and within 25% four times in five, though small ones can be far off."}, "notes": ["The gradients are for atoms at rest. Vzz is the tensor's principal value of largest size. A coupling is the size of eQVzz/h, for the isotope's tabulated quadrupole moment Q (Stone, IAEA, INDC(NDS)-0833, 2021). A site's number counts its element's sites in the structure's order.", "Spin–orbit coupling is left out, which can move the gradients at and beside Sb. In our tests it moved some heavy elements' by next to nothing, and Bi's in Bi₂Se₃ by over half.", "Our tests had no ²H. Where water or a CH₃, NH₃ or NH₄ group turns, a measured coupling is an average, and can be far smaller.", "The remaining notes are on the crystal's structure and ground state.", "In a crystal of molecules, the gap in r²SCAN+rVV10 was typically 35 to 45% narrower than by G₀W₀ in our tests."], "values": {"sites": {"Sb": {"Vzz_1e21_V_per_m2": 3.86, "asymmetry": 0.17, "Vzz_axis": "towards a neighbouring F", "isotope": "121Sb", "quadrupole_coupling_size_MHz": 50.6, "highest_NQR_line_MHz": 15.1}, "H1": {"Vzz_1e21_V_per_m2": 3.77, "asymmetry": 0.08, "isotope": "2H", "quadrupole_coupling_size_MHz": 0.26, "highest_NQR_line_MHz": 0.2}, "H2": {"Vzz_1e21_V_per_m2": 3.37, "asymmetry": 0.08, "isotope": "2H", "quadrupole_coupling_size_MHz": 0.233, "highest_NQR_line_MHz": 0.179}, "P": {"Vzz_1e21_V_per_m2": 2.04, "asymmetry": 0.74}, "O1": {"Vzz_1e21_V_per_m2": 12.9, "asymmetry": 0.73, "isotope": "17O", "quadrupole_coupling_size_MHz": 7.99, "highest_NQR_line_MHz": 2.21}, "O2": {"Vzz_1e21_V_per_m2": 12.6, "asymmetry": 0.66, "isotope": "17O", "quadrupole_coupling_size_MHz": 7.79, "highest_NQR_line_MHz": 2.18}, "F1": {"Vzz_1e21_V_per_m2": 15.4, "asymmetry": 0.16}, "F2": {"Vzz_1e21_V_per_m2": 16.3, "asymmetry": 0.01}, "F3": {"Vzz_1e21_V_per_m2": 15.7, "asymmetry": 0.07}}}, "structure": {"cell": {"a": 6.625, "b": 7.617, "c": 14.058, "beta": 95.48}, "sites": [["Sb", "4a", 0, 0, 0], ["H", "8f", 0.0454, 0.4519, 0.1059], ["H", "8f", 0.1995, 0.2085, 0.6925], ["P", "4e", 0, 0.3719, 0.25], ["O", "8f", 0.0144, 0.4981, 0.6667], ["O", "8f", 0.1807, 0.2454, 0.2687], ["F", "8f", 0.0162, 0.1096, 0.6225], ["F", "8f", 0.0873, 0.2127, 0.0592], ["F", "8f", 0.2271, 0.4398, 0.5128]], "relaxed_in": "r²SCAN+rVV10", "starting_structure": "a calculated one from the Materials Project"}, "ground_state": {"method": "r²SCAN+rVV10", "program": "dft", "energy_above_hull_meV_per_atom": 0, "magnetic_order": "none"}, "notes_on_the_results": {"notes": ["By Löwdin's projections, Sb's p orbital along the axis of Vzz holds 0.48 electrons, and the two across it 0.49 each on average. These counts move charge from anions to cations, so they compare only between sites with like neighbours, and to about 0.03 electron. In our tests an imbalance of under 0.2 electron followed the gradient poorly."]}, "run_times": {"this_property": ["r²SCAN+rVV10 single point with electric field gradients (32 atoms, 120 k-points): 15 s on 16 vCPUs (AMD EPYC).", "r²SCAN+rVV10 single point (32 atoms, 120 k-points): 19 s on 16 vCPUs (AMD EPYC).", "Together these used 9.1 vCPU-minutes."]}}